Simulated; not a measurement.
{"formula": "Sr2Mg6Au3", "space_group": "P-62m", "property": "orbital make-up of the electronic states", "method": {"name": "r²SCAN, with Löwdin's projections of the states", "program": "our DFT code", "known_error": "In our tests on 61 crystals, our DFT code and VASP agreed within 0.05 eV on a centre and 1 point on a share nine times in ten, but another choice of orbitals often changes a share by 10 to 60% of itself, and typically moves a centre by 0.1 eV, or by 0.3 for an early metal's d and 0.7 for a metal's p."}, "notes": ["Our DFT code projects the states on free atoms' orbitals, made orthogonal by Löwdin's method, and our own script averages over energy, so counts and shares are approximate.", "A shell's centre is the mean energy of the middle 80% of its filled states, over all its element's atoms, and its marks are the means around their 10% and 90% points. Its count includes its share of the bonds, so a formally empty shell has one too.", "Energies are from the Fermi level, and states are counted down to −12 eV. A shell may have gaps between its marks, so its centre is a mean and needn't be a level. Weight in a distant band can pull a mark far out, and the centre too.", "Densities of states are of both spins, and are converged to about 5%, except beside narrow peaks and in dips. Those at the Fermi level are averaged over about 0.1 eV, so beside a steep edge they take in its tail.", "The empty d shell of Sr is projected on for the shares, and not for the counts.", "The d shell of Sr is wide enough to take in part of the neighbours' states, so its weight at the Fermi level can be too high.", "These states are calculated without spin–orbit coupling, which would split Au 5d."], "caution": "Some of these results are doubtful; see the notes after them.", "values": {"filled_shells": {"Au 5d": {"electrons_per_atom": 9.9, "centre_eV": -4.92, "lower_mark_eV": -5.3, "upper_mark_eV": -4.6}}, "states_at_the_fermi_level_per_eV_per_atom": 0.49, "mean_states_per_eV_per_atom_in_ranges_from_the_fermi_level": {"−1.5 to 0 eV": 0.37, "−0.3 to 0 eV": 0.46, "0 to 0.3 eV": 0.61, "0 to 1.5 eV": 0.52}, "shares_at_the_fermi_level_percent": {"Sr 4d": 28, "Au 5d": 2, "the rest": 69}, "states_at_the_fermi_level_per_eV_per_atom_of_its_element": {"Sr 4d": 0.76, "Au 5d": 0.039}}, "structure": {"cell": {"a": 8.466, "c": 4.455}, "sites": [["Sr", "2c", "1/3", "2/3", 0], ["Mg", "3f", 0.2056, 0, 0], ["Mg", "3g", 0.7052, 0, 0.5], ["Au", "3g", 0.3803, 0, 0.5]], "relaxed_in": "r²SCAN", "starting_structure": "a calculated one from the Alexandria database"}, "ground_state": {"method": "r²SCAN", "program": "our DFT code", "energy_above_hull_meV_per_atom": 100, "magnetic_order": "none"}, "notes_on_the_results": {"notes": ["Within 1.5 eV of the Fermi level the density of states, per eV and atom and averaged over about 0.1 eV, is highest (0.62) at +0.20 eV. Within 1.5 eV of the Fermi level it is lowest (0.21) at −1.40 eV.", "The rest of the states lies in shells that aren't named, such as most elements' outer s, or in no orbital, as between the atoms. At the Fermi level it is so large that the named shells are a poor description. Most metals' empty p shells aren't projected on, so their neighbours' counts and shares take in part of that weight."]}, "run_times": {"this_property": ["Our DFT code, r²SCAN single point with density of states, 2 runs (11 atoms, 200 k-points, 1,215-point k-mesh for the density of states): 32 to 49 s each on 16 vCPUs.", "Of these, the runs added for the analysis of the shells (methods run: r²SCAN) used 8.5 vCPU-minutes.", "Of these, the runs added for the analysis of the Fermi level (methods run: r²SCAN) used 13 vCPU-minutes.", "A calculation may also rest on runs that weren't added for it."]}}